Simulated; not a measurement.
{"formula": "ZrRu", "space_group": "Pm-3m", "property": "electron–phonon coupling and superconductivity", "method": {"name": "Harmonic phonons and their coupling to the electrons by linear response in r²SCAN, without spin–orbit coupling, and then the isotropic Eliashberg equations, with an assumed μ* of 0.13, the conventional value (arXiv:cond-mat/9604124), which we take at the phonons' root mean square energy", "program": "dft", "known_error": "In our tests on 39 superconductors it gave 0.3 to 5.5 times the measured transition temperature, and typically 1.3 times, on 20 its λ was typically 1.5 times the value inferred from experiment, and a few metals that hardly superconduct, or don't, got transitions of up to 12 K."}, "notes": ["The mesh of phonons stands for a supercell 14 Å wide. The electrons' smearing of 0.4 eV, with which the phonons were calculated, can hide a weak charge-density wave. For the sums over the Fermi surface, the phonons and their coupling were interpolated onto a much denser mesh.", "A transition temperature of zero means that none was found down to 0.1 K."], "caution": "Some of these results are doubtful; see the notes after them.", "values": {"electron_phonon_coupling_lambda": 0.16, "lambda_by_the_element_that_moves": {"Zr": 0.08, "Ru": 0.08}, "three_lowest_branches_share_of_lambda_percent": 49, "most_strongly_coupled_share_of_the_zone_that_gives_half_of_lambda_percent": 27, "superconducting_temperature_K": 0.0, "superconducting_temperature_at_other_mu_star_K": {"0.10": 0, "0.16": 0}, "superconducting_temperature_anisotropic_K": 0.0, "sommerfeld_coefficient_with_phonon_enhancement_mJ_per_K2_per_mol_of_formula_units": 1.3, "states_of_both_spins_at_fermi_level_per_eV_per_atom": 0.24, "plasma_energy_eV": 4.8, "root_mean_square_fermi_speed_1e6_m_per_s": 0.8, "coupling_weighted_logarithmic_mean_phonon_energy_meV": 21, "coupling_weighted_root_mean_square_phonon_energy_meV": 22, "lambda_times_mean_square_phonon_energy_meV2": 77, "phonon_energy_below_which_half_of_lambda_lies_meV": 22, "highest_phonon_energy_meV": 35}, "structure": {"cell": {"a": 3.259}, "sites": [["Zr", "1a", 0, 0, 0], ["Ru", "1b", 0.5, 0.5, 0.5]], "relaxed_in": "r²SCAN", "starting_structure": "a measured one from the Crystallography Open Database"}, "ground_state": {"method": "r²SCAN", "program": "dft", "energy_above_hull_meV_per_atom": 0, "magnetic_order": "none"}, "notes_on_the_results": {"notes": ["With an eighth of the points on the mesh for the Fermi surface, λ comes out 3% lower. The full mesh's density of states is within 3% of the converged one. The phonons' own mesh wasn't refined. At q = (0.5, 0, 0) and q = (0.5, 0.5, 0) in the reciprocal axes of the cell that is given, where a distortion would double the primitive cell, the phonons are merely interpolated, so an instability there could be missed."]}, "run_times": {"this_property": ["r²SCAN single point (2 atoms, 256 k-points): 4 s on 4 vCPUs (Intel Xeon Platinum 8259CL).", "r²SCAN relaxation, 2 runs (2 atoms, 2 steps): 3 s (2,916 k-points) and 11 s (6,912 k-points) on 4 vCPUs (Intel Xeon).", "r²SCAN DFPT electron–phonon coupling with its ground state, Boltzmann resistivity and Eliashberg equations (2 atoms, 1,458 k-points, 54-point q-mesh, 35,152-point fine k- and q-mesh): 3.6 min on 16 vCPUs (AMD EPYC).", "Together these used 58 vCPU-minutes."]}}